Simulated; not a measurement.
{"material": "amorphous SiO₂/largely crystalline HfO₂ with an oxide layer of Hg, at 3.6×10¹⁴ cations/cm²", "family": "thinner and thicker dipole layers between amorphous silica and largely crystalline hafnia", "design": {"dopant": "Hg", "codopant": null, "share": 50, "cations": 4}, "added_cations_1e14_per_cm2": {"Hg": 3.63}, "method": "Learned potentials made this structure. NEP89 quenched the two films, and PET-MAD relaxed them, and then, with every mass set to 25 u, melted the middle of the stack at 5000 K, held it at 3200 K for 4.5 ps, cooled it to 1400 K in 9 ps and then to 100 K, and relaxed it. r²SCAN at 500 eV (PAW, Γ point, dipole correction) then relaxed it for up to 12 steps, towards 0.12 eV/Å. Atoms tagged 0 stayed where the potentials put them, and those tagged 2 moved as one body. The undoped stacks' and crystalline oxides' values were calculated beforehand in the DFT code, with the same PAW files. A threshold shift is the vacuum step of a blank, which is the same stack with a layer of HfO₂, less this stack's. The blank's layer has as many cations as this one. What HSE06 adds to the blank is taken from a blank with eight. No cell was tested for whether bonds still join the silica to the hafnia.", "check_against_measurements": "At this dose the method failed its check. With La, Al and Y, mean shifts from the blank were 0.165 V off, where predicting no shift gives 0.166, though the three came out in the measured order. From the stack with no layer, which wasn't the check's zero, they were 0.05 V off. The measured values were interpolated or scaled from other doses, and the other elements and quantities are unchecked at this one. No measured shift was compared for Hg.", "limits": "There is no silicon channel, gate metal or fixed charge, and the layer was put at the interface by hand. The potentials have no explicit long-range electrostatics. PET-MAD's energies favour large dipoles more than r²SCAN's do, so it probably exaggerates differences between layers. The slab's free faces can set its gap. The melt's height is fixed by an assumed volume for each oxide, which the added thickness mostly repeats.", "note": "This is one small glass. Its step scatters from glass to glass by 0.6 to 1.2 V, depending on the layer, so only the mean of many is a prediction. A state's shares are as the DFT code divides it among the atoms, and another division would give other shares.", "zero_of_the_shifts": "The blank only adds HfO₂ to HfO₂, which should shift nothing, yet its vacuum step lies 0.21 ± 0.05 V from that of the stack with no layer, for an unknown cause. So the zero of these shifts is unsure by about that much, and those from the blank were mostly more negative than the measured ones.", "threshold_shift_of_all_cells_V": {"mean": -0.625, "standard_error": 0.087, "cells": 96, "mean_from_the_stack_with_no_layer": -0.365}, "r2SCAN": {"vacuum_step_hafnia_less_silica_eV": -1.608, "slab_gap_eV": 0.661, "highest_filled_state_shares": {"O": 0.86, "Si": 0.0, "Hf": 0.04, "Hg": 0.1}, "lowest_empty_state_shares": {"O": 0.56, "Si": 0.01, "Hf": 0.04, "Hg": 0.39}, "threshold_shift_V": 0.338, "largest_force_left_eV_per_angstrom": 0.314, "dopants": {"Hg": {"effective_coordination_number": 2.0, "oxygen_bond_angstrom": 2.024, "share_of_its_oxygens_on_Si": 0.5, "share_of_its_oxygens_on_Hf": 0.5}}, "Si_O_Si_bridges": 44, "oxygens_on_one_Si": 8, "O_O_bonds": 0}, "structure_from_the_learned_potentials": {"cell_angstrom": [10.5, 10.5, 28.0], "elements": "O O Si Si O O O O O Si O O O Si Si Si O O Si O Si O O Si O Si O Si O O O O O O O Si Si O Si O Si Si Si O O O Si Si O Si O O O O Si O O Si O O O O O O Si O O O O O Si O Hf O O O O Hf Hf Hf O O O O O Hf O Hf O Hf O O O O Hf Hf O O Hf O O O Hf Hf Hf O O O O Hf O O Hf O O Hf Hf O O O O O O O O Hf O Hf O O O O Hf O O O Hf Hf O Hf O O Hf O Hg Hg O Hg O Hg O O", "tags": "01011100010100111110101100111011011000000010000101000001101110110101001122121222111121212111222212121112122211222112112212211112111212212221121211111111", "positions_angstrom": [[4.548, 9.423, 6.29], [9.879, 3.52, 9.356], [1.286, 8.733, 8.899], [0.698, 2.613, 9.699], [3.364, 2.531, 13.298], [3.527, 1.783, 10.756], [8.358, 1.677, 8.46], [8.595, 7.397, 7.753], [8.01, 4.345, 7.565], [4.692, 5.765, 10.173], [7.079, 8.586, 5.8], [0.56, 1.576, 10.913], [4.397, 6.359, 8.677], [4.321, 5.8, 7.18], [6.066, 0.27, 11.116], [3.549, 1.317, 12.287], [9.006, 8.92, 9.863], [2.404, 7.808, 13.051], [7.67, 6.462, 11.32], [0.946, 1.65, 8.442], [9.367, 7.478, 9.171], [2.76, 8.645, 8.211], [6.172, 1.286, 9.839], [2.786, 3.699, 14.276], [8.089, 6.135, 5.574], [7.242, 4.876, 6.221], [7.617, 0.046, 11.61], [3.52, 2.95, 9.687], [5.117, 0.788, 12.38], [6.336, 0.711, 5.318], [6.178, 6.264, 10.646], [5.441, 9.37, 10.65], [6.229, 2.314, 7.357], [4.767, 6.759, 13.58], [2.549, 7.28, 15.502], [0.662, 1.818, 6.831], [0.393, 9.435, 6.224], [3.767, 2.085, 8.292], [6.037, 2.273, 5.76], [2.039, 2.406, 6.255], [8.977, 3.139, 8.029], [6.831, 1.205, 8.358], [0.963, 0.079, 11.425], [0.237, 0.528, 5.925], [6.647, 10.227, 7.737], [4.456, 2.57, 5.619], [3.451, 2.866, 6.874], [8.697, 9.35, 11.411], [1.895, 8.942, 5.782], [1.762, 8.312, 14.546], [9.952, 2.892, 6.746], [6.951, 3.549, 5.248], [3.434, 4.455, 7.157], [9.718, 8.455, 5.631], [8.378, 7.651, 6.166], [4.587, 4.134, 9.995], [2.005, 3.581, 9.778], [3.227, 8.516, 6.637], [10.114, 9.872, 12.031], [0.197, 8.131, 14.301], [2.277, 0.279, 12.393], [3.613, 6.975, 6.31], [2.631, 5.052, 13.381], [3.602, 6.275, 11.262], [6.135, 9.835, 6.24], [8.767, 6.316, 10.125], [0.512, 7.299, 9.075], [7.962, 7.972, 11.983], [0.296, 9.447, 7.837], [5.799, 5.492, 6.614], [3.296, 6.443, 12.906], [1.45, 9.599, 10.229], [1.485, 0.035, 21.222], [5.32, 8.789, 20.743], [8.854, 0.43, 15.506], [0.117, 0.039, 22.695], [1.308, 7.041, 19.186], [9.322, 1.784, 22.322], [1.484, 7.035, 21.221], [9.322, 8.783, 22.325], [6.342, 1.908, 16.942], [3.73, 3.883, 15.571], [4.078, 3.805, 18.309], [1.033, 8.633, 17.185], [5.365, 7.038, 22.701], [10.225, 8.492, 18.641], [8.177, 0.034, 22.751], [5.356, 5.453, 18.538], [2.597, 1.785, 20.938], [0.2, 5.322, 18.618], [6.681, 5.058, 17.04], [6.247, 9.143, 16.788], [0.118, 7.038, 22.696], [8.177, 3.535, 22.749], [4.069, 8.783, 22.326], [6.734, 7.035, 21.227], [8.889, 3.368, 15.669], [0.07, 5.291, 20.738], [10.068, 1.964, 15.09], [7.845, 1.785, 20.939], [4.761, 6.83, 17.012], [9.822, 2.153, 13.171], [7.743, 3.444, 17.305], [1.485, 3.535, 21.222], [5.34, 8.57, 18.49], [8.176, 7.034, 22.752], [5.366, 0.037, 22.7], [7.846, 5.286, 20.938], [6.501, 3.498, 19.128], [5.152, 1.941, 18.546], [7.848, 8.784, 20.939], [5.366, 3.537, 22.701], [4.069, 5.284, 22.327], [1.332, 3.392, 19.062], [0.86, 1.684, 16.892], [4.07, 1.784, 22.328], [7.581, 0.116, 16.997], [6.575, 7.059, 19.155], [0.07, 8.789, 20.739], [5.319, 5.29, 20.744], [1.712, 5.271, 17.269], [0.117, 3.536, 22.694], [2.924, 3.536, 22.749], [3.942, 6.897, 19.115], [2.11, 9.85, 15.105], [10.4, 1.891, 18.687], [9.381, 3.84, 18.454], [6.734, 0.034, 21.228], [6.076, 0.074, 19.01], [8.583, 1.578, 18.077], [3.488, 9.17, 17.839], [2.925, 0.034, 22.75], [2.681, 7.189, 17.481], [0.07, 1.79, 20.736], [2.598, 8.785, 20.935], [1.005, 0.093, 19.014], [9.321, 5.285, 22.324], [6.733, 3.535, 21.227], [5.318, 1.79, 20.743], [2.511, 3.346, 17.072], [3.422, 1.449, 17.539], [2.924, 7.035, 22.748], [2.101, 10.38, 17.062], [2.597, 5.285, 20.937], [5.183, 8.303, 12.329], [6.419, 6.953, 15.572], [9.469, 6.737, 18.097], [8.83, 7.572, 14.908], [8.698, 9.516, 18.167], [8.846, 3.778, 12.749], [7.815, 5.438, 12.524], [1.421, 3.197, 15.009]]}, "structure_after_r2SCAN": {"cell_angstrom": [10.5, 10.5, 28.0], "elements": "O O Si Si O O O O O Si O O O Si Si Si O O Si O Si O O Si O Si O Si O O O O O O O Si Si O Si O Si Si Si O O O Si Si O Si O O O O Si O O Si O O O O O O Si O O O O O Si O Hf O O O O Hf Hf Hf O O O O O Hf O Hf O Hf O O O O Hf Hf O O Hf O O O Hf Hf Hf O O O O Hf O O Hf O O Hf Hf O O O O O O O O Hf O Hf O O O O Hf O O O Hf Hf O Hf O O Hf O Hg Hg O Hg O Hg O O", "tags": "01011100010100111110101100111011011000000010000101000001101110110101001122121222111121212111222212121112122211222112112212211112111212212221121211111111", "positions_angstrom": [[4.548, 9.423, 6.29], [9.876, 3.502, 9.367], [1.286, 8.733, 8.899], [0.692, 2.591, 9.712], [3.442, 2.315, 13.387], [3.529, 1.748, 10.784], [8.358, 1.677, 8.46], [8.595, 7.397, 7.753], [8.01, 4.345, 7.565], [4.702, 5.682, 10.143], [7.079, 8.586, 5.8], [0.543, 1.549, 10.937], [4.397, 6.359, 8.677], [4.321, 5.8, 7.18], [6.069, 0.127, 11.091], [3.559, 1.18, 12.277], [9.01, 8.874, 9.895], [2.183, 7.446, 12.993], [7.68, 6.406, 11.314], [0.946, 1.65, 8.442], [9.368, 7.45, 9.17], [2.76, 8.645, 8.211], [6.164, 1.184, 9.845], [2.632, 3.396, 14.284], [8.089, 6.135, 5.574], [7.242, 4.876, 6.221], [7.608, -0.05, 11.625], [3.518, 2.904, 9.697], [5.095, 0.603, 12.348], [6.336, 0.711, 5.318], [6.177, 6.173, 10.672], [5.478, 9.198, 10.653], [6.229, 2.314, 7.357], [4.63, 6.622, 13.61], [2.171, 6.771, 15.425], [0.662, 1.818, 6.831], [0.393, 9.435, 6.224], [3.767, 2.085, 8.292], [6.037, 2.273, 5.76], [2.039, 2.406, 6.255], [8.977, 3.139, 8.029], [6.831, 1.205, 8.358], [0.938, 0.04, 11.431], [0.237, 0.528, 5.925], [6.647, 10.227, 7.737], [4.456, 2.57, 5.619], [3.451, 2.866, 6.874], [8.697, 9.267, 11.445], [1.895, 8.942, 5.782], [1.422, 7.802, 14.431], [9.952, 2.892, 6.746], [6.951, 3.549, 5.248], [3.434, 4.455, 7.157], [9.718, 8.455, 5.631], [8.378, 7.651, 6.166], [4.632, 4.061, 9.939], [2.01, 3.544, 9.819], [3.227, 8.516, 6.637], [10.12, 9.795, 12.079], [-0.125, 7.466, 14.068], [2.25, 0.194, 12.406], [3.613, 6.975, 6.31], [2.58, 4.763, 13.39], [3.587, 6.066, 11.265], [6.135, 9.835, 6.24], [8.762, 6.273, 10.112], [0.512, 7.299, 9.075], [7.95, 7.895, 12.011], [0.296, 9.447, 7.837], [5.799, 5.492, 6.614], [3.216, 6.176, 12.89], [1.437, 9.592, 10.229], [1.064, -0.577, 21.125], [4.899, 8.177, 20.646], [8.534, -0.01, 15.382], [-0.304, -0.573, 22.598], [0.856, 6.445, 19.081], [8.901, 1.172, 22.225], [1.064, 6.423, 21.124], [8.901, 8.171, 22.228], [5.966, 1.327, 16.823], [3.406, 3.571, 15.692], [3.646, 3.182, 18.322], [0.62, 8.048, 17.092], [4.944, 6.426, 22.604], [9.814, 7.912, 18.551], [7.756, -0.578, 22.653], [4.882, 4.834, 18.496], [2.176, 1.173, 20.841], [-0.246, 4.729, 18.533], [6.286, 4.508, 16.817], [5.952, 8.422, 16.559], [-0.303, 6.426, 22.598], [7.756, 2.923, 22.652], [3.649, 8.171, 22.229], [6.313, 6.423, 21.13], [8.656, 2.891, 15.686], [-0.351, 4.679, 20.64], [9.788, 1.525, 14.947], [7.424, 1.173, 20.842], [4.395, 6.278, 17.005], [9.463, 1.878, 13.086], [7.384, 2.844, 17.221], [1.064, 2.923, 21.124], [4.874, 7.954, 18.466], [7.756, 6.422, 22.654], [4.945, -0.575, 22.602], [7.425, 4.674, 20.841], [6.097, 2.945, 18.973], [4.753, 1.342, 18.435], [7.427, 8.172, 20.842], [4.945, 2.925, 22.604], [3.648, 4.672, 22.23], [0.908, 2.808, 18.951], [0.498, 1.172, 16.788], [3.649, 1.172, 22.231], [7.242, -0.424, 16.805], [6.146, 6.441, 19.043], [-0.35, 8.177, 20.641], [4.898, 4.678, 20.646], [1.267, 4.701, 17.191], [-0.304, 2.924, 22.596], [2.504, 2.924, 22.652], [3.489, 6.29, 19.046], [1.635, 9.336, 15.032], [10.002, 1.307, 18.594], [8.93, 3.235, 18.459], [6.314, -0.578, 21.13], [5.632, -0.568, 18.804], [8.171, 0.988, 17.965], [3.087, 8.583, 17.725], [2.504, -0.578, 22.652], [2.222, 6.61, 17.383], [-0.351, 1.178, 20.639], [2.178, 8.173, 20.838], [0.572, -0.501, 18.881], [8.9, 4.673, 22.226], [6.312, 2.923, 21.13], [4.898, 1.178, 20.646], [2.109, 2.795, 17.004], [3.05, 0.869, 17.414], [2.503, 6.423, 22.651], [1.694, 9.824, 16.982], [2.176, 4.673, 20.84], [5.094, 8.135, 12.318], [6.282, 6.453, 16.012], [9.053, 6.16, 17.934], [8.698, 6.978, 15.062], [8.321, 8.932, 17.952], [8.678, 3.603, 12.678], [7.872, 5.394, 12.54], [1.23, 2.724, 14.865]]}, "run_times": ["melt and quench of 2 cells with the learned potential PET-MAD, 64 runs (152 atoms): 1,968 to 5,319 s each on 4 vCPUs (AMD EPYC, Intel Xeon).", "r²SCAN relaxation, 122 runs (152 atoms): 125 to 1,780 s each on 16 vCPUs (AMD EPYC, Intel Xeon).", "HSE06 single point, 4 runs (152 atoms): 335 to 426 s each on 16 vCPUs (AMD EPYC)."]}